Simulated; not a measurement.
{"film": "amorphous InGaZnO₄ of low density (4.75 g/cm³)", "defect": "one added H", "method": "Plane-wave PAW DFT in VASP 6.6.1, with the potentials In_d, Ga_d_GW, Zn, O and H, at 450 eV, in a periodic amorphous cell of about 72 metal atoms, made self-consistent at the one k-point (¼, ¼, ¼). Each run begins with a rough one in PBEsol, which in a charged cell gives a BRMIX warning, as it starts from neutral atoms. Every run is a single point at a structure that r²SCAN relaxed in our DFT code, in a cell that a learned potential had quenched. A defect's structure is a minimum from a search about one site. It needn't be the lowest there, nor its charge the stable one. The cell has one defect for about 100 O, and a uniform background cancels any charge. Its O are matched to the perfect film's by the least movement, which also names any vacant site, and a distance from the defect is from the nearest of that site and its H. r²SCAN and LAK are meta-GGAs, and HSE06 is a screened hybrid. A quadrupole coupling, as NMR sees it, is C_Q = eQV_zz/h, where V_zz is the largest principal value in size of the electric field gradient at the nucleus, with the atoms at rest and no spin. η is that tensor's asymmetry, from 0 to 1, and near 1 the sign of C_Q means little. Q is 2.85783 for ²H, −25.58 for ¹⁷O, 772 for ¹¹⁵In, 107 for ⁷¹Ga and 122 for ⁶⁷Zn, in mb (Pyykkö, Mol. Phys. 116, 1328, 2018), the last good to 8%. The cores are frozen, so their polarisation is left out. The atoms described are any H, any hydroxyl's O, the nearest metal to any H on metal and, where electrons are trapped, the nearby metal or pair of metals whose spheres gain most s electrons in r²SCAN. Beside an H, those must also match the metals that hold the electrons in our DFT code. If that leaves no O or no metal, the most changed one is added, which is that within 4 Å whose 1s level the defect moves most, up or down. In, Ga and Zn count as bonded to O within 2.65, 2.35 and 2.5 Å, and to H within 2.45, 2.2 and 2.25, and H to O within 1.3.", "film's_making": "The film is modelled by 8 cubic, periodic and stoichiometric cells of 168 atoms, with no surface and no hydrogen of their own. A learned potential cooled each from a melt, at 10 K/ps from 1,900 to 700 K, in a swollen box that it then released, which left it less dense, with wider voids. r²SCAN relaxed the cells to zero pressure, though a cube keeps a shear stress of about 1 GPa, and aged them: it put a vacancy (neutral, and +2) or a proton at each O, or a hydride beside each metal atom, relaxed, undid that and relaxed again, and kept any form that was over 0.04 eV lower with no O–O or metal–metal bond. A wider search can still find lower ones. A sputtered or ALD film isn't made so, and its structure may differ.", "known_errors": "Against PySCF's r²SCAN with all electrons in 11 small molecules, the gradients at In, Ga and Zn were on average 10 to 12% too small with the usual potentials, and 2 to 4% with semicore ones, which free the next s and p shells. With either they were about 4% too small at O, and 3% too large at H. In four cells of amorphous InGaZnO₄, semicore potentials raised In's by 10%, Ga's by 9% and Zn's by 4%. No value here is corrected for that. In five defects' cells with the usual potentials, a cutoff of 600 eV or four k-points moved an element's in r²SCAN by under 1% on average. No larger cell was tried, and no second code has repeated a film.", "lab_check": "Against seven measured couplings of Zn, Ga and O in crystalline oxides and hydroxides, r²SCAN's median miss was 20%, which misses our bar of 15%, LAK's 20% and HSE06's 18%. r²SCAN's were 20 to 26% too small at three Ga, 43% at the one Zn, and up to 17% too large at three O. With semicore potentials, which we tried afterwards, its median miss was 18%. We found none at In or H, or in a film.", "series": "Quadrupole couplings: added H atoms in amorphous InGaZnO₄ of low density (4.75 g/cm³)", "cell": {"name": "cell 2, site 135", "atoms_with_no_defect": "In24 Ga24 Zn24 O96", "side_Å": 13.91, "film's_density_g/cm³": 4.75}, "charge": "−1", "hydrogen_is": "a hydroxyl", "atoms_within_4_Å_of_the_defect_or_described_below,_by_their_numbers_in_this_cell,_xyz_in_Å": "H 168: 0.00 0.00 0.00; O 130: -0.56 0.71 0.34; Ga 47: -2.15 1.27 -0.70; In 22: -1.93 0.30 2.17; In 6: -2.54 -1.53 -0.63; O 123: -2.20 -1.64 1.52; O 163: -0.23 0.18 3.32; O 120: -2.48 2.03 1.10; O 75: -1.32 2.68 -1.69; O 135: 0.47 3.56 0.68; Ga 38: 0.19 3.62 -1.10; Zn 59: -1.04 3.22 1.81", "about_this_form": ["Its H is bonded as at charge +1, and metals nearby trap the two further electrons. Except in Ga-rich films with no In, such forms nearly always lie over their site's form at +1 in HSE06, even with the Fermi level at the conduction edge."], "nuclei": [{"nucleus": "²H of atom 168", "is": "a hydroxyl's H", "neighbours_(and_how_many_O_each_metal_has)": "nearest O at 0.962 and 3.14 Å; its O has Ga at 1.98 Å (4 O), In at 2.32 Å (5 O)", "C_Q_MHz": {"r²SCAN": 0.319, "LAK": 0.32, "HSE06": 0.321}, "η": {"r²SCAN": 0.02, "LAK": 0.02, "HSE06": 0.02}}, {"nucleus": "¹⁷O of atom 130", "is": "a hydroxyl's O", "neighbours_(and_how_many_O_each_metal_has)": "Ga at 1.98 Å (4 O), In at 2.32 Å (5 O); H at 0.962 Å", "from_the_defect_Å": 0.96, "in_the_perfect_film": "Ga at 1.81 Å (4 O), In at 2.04 Å (4 O), In at 2.37 Å (5 O)", "moved_from_there_Å": 1.46, "in_the_perfect_film_in_r²SCAN": {"C_Q_MHz": -4.24, "η": 0.86}, "C_Q_MHz": {"r²SCAN": -7.8, "LAK": -7.91, "HSE06": -7.87}, "η": {"r²SCAN": 0.51, "LAK": 0.46, "HSE06": 0.53}}, {"nucleus": "¹¹⁵In of atom 6", "is": "a metal with a share of the trapped electrons", "neighbours": "O at 2.03, 2.12 and 2.18 Å; nearest metal Ga at 2.83 Å", "from_the_defect_Å": 3.03, "in_the_perfect_film": "O at 2.01, 2.03, 2.04 and 2.07 Å; nearest metal In at 3.22 Å", "moved_from_there_Å": 0.46, "s_electrons_gained_in_r²SCAN": 0.13, "in_the_perfect_film_in_r²SCAN": {"C_Q_MHz": 258, "η": 0.7}, "C_Q_MHz": {"r²SCAN": -237, "LAK": -239, "HSE06": -260}, "η": {"r²SCAN": 0.84, "LAK": 0.84, "HSE06": 0.83}}], "other_atoms_within_4_Å": {"columns": "the atom (and its neighbours), its distance from the defect in Å, C_Q in MHz in the perfect film in r²SCAN, the same here in r²SCAN, LAK and HSE06, and η here in r²SCAN", "rows": ["Ga 47 (4 O) 2.59 17.8 6.6 6.9 6.8 0.72", "In 22 (5 O) 2.92 137 144 144 152 0.55", "O 123 (In2Ga) 3.14 4.74 5.73 5.22 5.98 0.30", "O 163 (In2Ga) 3.33 4.20 3.93 3.61 4.02 0.57", "O 120 (InGaZn2) 3.39 -1.35 1.50 1.42 1.54 0.21", "O 75 (Ga2Zn) 3.44 5.53 5.40 4.98 5.60 0.43", "O 135 (GaZn2) 3.65 4.53 4.69 4.41 4.77 0.55", "Ga 38 (4 O) 3.79 20.0 20.5 20.6 21.4 0.33", "Zn 59 (4 O) 3.84 -21.0 -19.2 -19.3 -20.0 0.98"]}, "run_times": ["r²SCAN ground state, with core levels and field gradients, in VASP, 2 runs (168 to 169 atoms): 542 to 1,009 s each on 16 vCPUs (Intel Xeon).", "LAK ground state, with core levels and field gradients, in VASP (169 atoms): 1,254 s on 16 vCPUs (AMD EPYC).", "HSE06 ground state, with core levels and field gradients, in VASP (169 atoms): 4,176 s on 16 vCPUs (AMD EPYC)."]}